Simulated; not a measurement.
{"formula": "Rb2Y2HfS6", "space_group": "C2/m", "property": "effective masses", "method": {"name": "r²SCAN+rVV10 without spin–orbit coupling or phonons, as the bare bands' conductivity masses, averaged over each edge's carriers at 300 K", "program": "The DFT code and BoltzTraP2 26.3.1", "known_error": "In our tests against HSE06 with spin–orbit coupling, r²SCAN's mean masses were 8% off for the electrons of 12 semiconductors and 13% off for the holes of nine, which were mostly too light."}, "notes": ["A carrier's mass is the harmonic mean over directions.", "The distance to the next band is the least at one k-point, among the states within 0.1 eV of the edge.", "Coordinates of k are in the reciprocal axes of the conventional cell.", "The remaining notes are on the crystal's structure and ground state.", "The gap in r²SCAN+rVV10 is typically 20 to 30% too narrow, by our tests."], "structure": {"cell": {"a": 6.774, "b": 11.653, "c": 8.091, "beta": 106.72}, "sites": [["Rb", "4g", 0, 0.1709, 0], ["Y", "4h", 0, 0.3335, 0.5], ["Hf", "2c", 0, 0, 0.5], ["S", "4i", 0.2492, 0, 0.3134], ["S", "8j", 0.2223, 0.1573, 0.6877]], "relaxed_in": "r²SCAN+rVV10", "starting_structure": "a calculated one from the Alexandria database"}, "values": {"electron_mass_mₑ": 0.71, "electron_masses_by_direction_mₑ": {"along b": 0.4, "at 20° from the normal to the bc plane": 0.85, "at 20° from c": 1.7}, "electron_density_of_states_mass_mₑ": 0.93, "effective_density_of_conduction_states_at_300_K_per_cm3": 2.3e+19, "conduction_bottom_at": "zone-boundary point k = (0, 1, 0)", "distance_to_the_next_conduction_band_eV": 0.35, "hole_mass_mₑ": 0.87, "hole_masses_by_direction_mₑ": {"along b": 0.56, "along a": 0.62, "normal to the ab plane": 21}, "hole_density_of_states_mass_mₑ": 1.9, "effective_density_of_valence_states_at_300_K_per_cm3": 6.5e+19, "valence_top_at": "Γ", "distance_to_the_next_valence_band_eV": 0.0}, "ground_state": {"method": "r²SCAN+rVV10", "program": "dft", "energy_above_hull_meV_per_atom": 0, "magnetic_order": "none"}, "run_times": {"this_property": ["r²SCAN+rVV10 single point with band energies, 5 runs (11 atoms, 30 k-points): from 6 s (bands at 55 k-points) to 20 s (bands at 320 k-points) on 16 vCPUs (AMD EPYC), summing to 78 s.", "r²SCAN+rVV10 single point with band energies, 2 runs (11 atoms, 30 k-points): 9 s (bands at 1 k-point) and 15 s (bands at 35 k-points) on 4 vCPUs (Intel Xeon).", "BoltzTraP2, band interpolation and Boltzmann transport (11 atoms, 6 bands, 608 irreducible k-points): 24 s on 4 vCPUs (Intel Xeon).", "Together these used 24 vCPU-minutes."]}}